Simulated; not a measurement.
{"formula": "Rb2TeCl6", "space_group": "Fm-3m", "property": "band gap", "method": {"name": "HSE06, without phonons or spin–orbit coupling, but for the values that name the coupling", "program": "dft", "known_error": "In our tests on 150 semiconductors to which it gave 1 to 4 eV, HSE06 missed the measured gap by 0.3 eV on average, and was up to about 1 eV too narrow in ionic ones."}, "notes": ["The change that spin–orbit coupling makes to the gap is from HSE06 made self-consistent with it.", "In our tests on 16 gaps under 4 eV, HSE06 with the coupling was 0.2 eV narrower than measured on average, and it can be 1 eV narrower in an ionic crystal."], "caution": "The crystal's structure or ground state is in some doubt; see the notes after the results.", "values": {"band_gap_eV": 3.17, "gap_type": "indirect", "valence_top_at": "W", "conduction_bottom_at": "L", "least_direct_gap_eV": 3.45, "least_direct_gap_at": "L", "band_gap_with_spin_orbit_eV": 3.06, "least_direct_gap_with_spin_orbit_eV": 3.34}, "structure": {"cell": {"a": 10.145}, "sites": [["Rb", "8c", 0.25, 0.25, 0.25], ["Te", "4a", 0, 0, 0], ["Cl", "24e", 0.2507, 0, 0]], "relaxed_in": "r²SCAN+rVV10", "starting_structure": "a measured one from the Crystallography Open Database"}, "measured": ["The measured optical gap is 2.38 eV, the onset of absorption, at 300 K, by diffuse reflectance, on precipitated crystals, taken here to be of the form with space group Fm-3m (Sedakova et al., 2020).", "A measured optical gap includes the effect of vibrations, which usually narrow it, by as much as 1 eV in the widest gaps. The exciton's binding lowers it too, and only some calculations include that. It can lie above a calculated one where the gap is indirect or forbidden, or where it is read from a Tauc plot, which depends on the kind of transition that is assumed."], "ground_state": {"method": "r²SCAN+rVV10", "program": "dft", "energy_above_hull_meV_per_atom": 0, "band_gap_eV": 2.65, "band_gap_with_spin_orbit_eV": 2.55, "magnetic_order": "none"}, "notes_on_the_results": {"notes": ["The remaining notes are on the crystal's structure and ground state.", "Only estimates put some other structures of this formula higher, so one may still be lower. They rest on stored DFT results in the DFT code's r²SCAN, shifted by a fit to the scale of the DFT code's r²SCAN+rVV10. Only the shift depends on structures that a learned potential relaxed."]}, "run_times": {"this_property": ["HSE06 single point (9 atoms, 4×4×4 k-mesh): 9 s on 16 vCPUs (AMD EPYC).", "HSE06 single point with band energies (9 atoms, 16 k-points, bands at 2 k-points): 14 s on 16 vCPUs (Intel Xeon).", "HSE06+SOC single point with band energies (9 atoms, 16 k-points, bands at 2 k-points): 57 s on 16 vCPUs (AMD EPYC).", "Together these used 21 vCPU-minutes."]}}